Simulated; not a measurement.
{"formula": "MgZn3S4", "space_group": "I-42m", "property": "point defect", "of": {"defect": "Al on Zn's site", "site": ["Zn", "2b", 0, 0, 0.5]}, "method": {"name": "DD-RSH-CAM supercell at one k-point, with the atoms held where r²SCAN left them after a search in PBEsol, and corrected for its size", "program": "VASP 6.6.1, with our DFT code for the band gap and the permittivities, and pydefect 0.10.1 for the correction", "known_error": "Seventeen donors' levels were 0.19 eV from measured ones on average, but the six deeper than 0.1 eV were 0.4 off and the worst 1.7."}, "notes": ["Charges from +1 to −1 were calculated, in a supercell of 48 atoms whose images lie 10.2 Å apart. There, at one mean-value k-point, away from Γ, VASP relaxed twelve defect structures with PBEsol, and then, with r²SCAN, the best at each charge that the defect held. A relaxation stops, often at its first step in the second functional, once it is predicted to gain under 4 meV more in the first or 8 meV in the second, and that gain is counted. One that runs out of steps may have up to 50 meV left. The size correction (after Kumagai and Oba) uses a static permittivity of 7.9 to 8.0 by axis. Of two sites it is on the one that is lowest at a charge of +1, by 0.04 eV in PBEsol. Its other charges were started only there, and on another site its levels may differ.", "Only the nearest neighbours are listed, so longer bonds may be left out.", "The remaining notes are on the crystal's structure and ground state.", "The gap in r²SCAN is typically 20 to 30% too narrow, by our tests."], "caution": "Some of these results are doubtful; see the notes after them.", "values": {"host_band_gap_eV": 4.41, "stable_charges": [1, -1], "further_charges_may_be_stable": true, "transition_levels": [{"charges": "+1/-1", "above_valence_band_eV": 4.34, "below_conduction_band_eV": 0.07}]}, "structure": {"cell": {"a": 5.459, "c": 10.907}, "sites": [["Mg", "2a", 0, 0, 0], ["Zn", "2b", 0, 0, 0.5], ["Zn", "4d", 0, 0.5, 0.25], ["S", "8i", 0.2423, 0.2423, 0.3718]], "relaxed_in": "r²SCAN", "starting_structure": "a calculated one from the Alexandria database"}, "ground_state": {"method": "r²SCAN", "program": "our DFT code", "energy_above_hull_meV_per_atom": 17, "magnetic_order": "none"}, "notes_on_the_results": {"notes": ["VASP then ran DD-RSH-CAM on three of the defect's structures and on the perfect cell, with the atoms held. Those are the states that were stable in r²SCAN or might become so, and the hybrid hasn't tested any other charge. The valence-band top is the perfect cell's highest level, moved by r²SCAN's step from its k-point to the true top, and the gap of 4.4 eV is DD-RSH-CAM's by our DFT code. DD-RSH-CAM's share of exact exchange falls from 100% at short range to 20% at long range, which is the inverse of the crystal's electronic permittivity, and is half way between at 0.4 Å.", "As the Fermi level rises through the gap, the defect's charge goes from +1 to −1. (+1/−1) lies 4.34 eV above the valence-band top and 0.07 eV below the conduction-band bottom. It takes more than one electron at once, but there the charge 0 lies 0.02 eV higher by a hydrogen-like estimate, so near that a negative U isn't shown.", "Counting from the valence-band top, the study from r²SCAN's energies, in HSE06's gap of 3.6 eV, has (+1/0) shallow, about 0.049 eV from the conduction-band bottom by a hydrogen-like model.", "At a charge of +1, it has 4 S at 2.26 Å, where Zn had 4 S at 2.34 Å. At a charge of −1, it has 4 S at 2.31 to 2.58 Å and 1 Zn at 2.47 Å, where Zn had 4 S at 2.34 Å, and lies 0.6 Å off the site, and one Zn atom has moved 1.2 Å towards the defect's site.", "In DD-RSH-CAM some of the charge is in a band at a charge of 0, so that state is left out.", "A charge of 0 came out stable in r²SCAN, and here its energy is only an estimate, so the level that skips it may be false.", "The level (+1/−1) lies so near the conduction-band bottom that the charge −1 may not be stable."]}, "run_times": {"this_property": ["Our DFT code, r²SCAN DFPT permittivity and Born charges with their ground state (8 atoms, 5×5×5 k-mesh, further k-points of its own for the field's response): 6 s on 16 vCPUs (AMD EPYC).", "Our DFT code, RPA@r²SCAN dielectric matrix at one q-point with its ground state (8 atoms, 4 k-points, 678 empty bands, 150 eV screening cutoff): 18 s on 16 vCPUs (Intel Xeon).", "Our DFT code, DD-RSH-CAM single point (8 atoms, 75 k-points): 23 s on 16 vCPUs (AMD EPYC).", "Our DFT code, r²SCAN single point (8 atoms, 75 k-points): 7 s on 4 vCPUs (AMD EPYC).", "Our DFT code, HSE06 single point (8 atoms, 75 k-points): 20 s on 16 vCPUs (AMD EPYC).", "Our DFT code, r²SCAN single point with band energies (8 atoms, 147 k-points, bands at 4 k-points): 10 s on 4 vCPUs (AMD EPYC).", "Our DFT code, r²SCAN DFPT Γ-point phonons, permittivity and Born charges with their ground state (8 atoms, 5×5×5 k-mesh, further k-points of its own for the field's response): 21 s on 16 vCPUs (AMD EPYC).", "pydefect, finite-size charge corrections, 16 runs: 2 to 3 s each on 4 vCPUs, summing to 36 s.", "Its runs, timed or not, include those on the perfect crystal, and the semilocal search for the defect's structures."]}}